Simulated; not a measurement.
{"series": "Al(N(CH3)2)(C2H5)* → Al(N(CH3)2)* + C2H5*, on the clean faces of conductors", "what_changes": "the face", "about": "These values are gathered from the members' own records, and the series may have further members that aren't given here. A pair of members is compared in the methods that have both. The methods disagree on it if two put it in opposite orders, each by more than any stated margin, and it's otherwise too close to tell if one is within that margin. Signs are counted likewise. A percentage is null where the mean size is within the margin. Agreement between methods doesn't show that they're right.", "quantities": [{"quantity": "the reaction's energy, in eV", "methods_and_checks": ["Plane-wave PAW DFT. rev-vdW-DF2 made the structures and vibrations, from starts that learned potentials proposed, and r²SCAN+rVV10, optB88-vdW and RPBE are single points on those structures. optB88-vdW is close kin to rev-vdW-DF2, so their agreement shows little, and RPBE has no dispersion, so it binds large fragments too weakly. A star marks what is adsorbed. Each fragment is alone in its cell on a clean face, where a film that grows is crowded and rough. Energies are electronic, with no zero-point energy unless they say so. Against 9 binding energies of H, O and small molecules on Ru, Rh and Ir, derived from measurements, the mean absolute error was 0.33 eV (29% of the mean size) in rev-vdW-DF2, 0.49 (43%) in r²SCAN+rVV10, 0.33 (29%) in optB88-vdW and 0.29 (25%) in RPBE. In rev-vdW-DF2, all of them were too strong. RPBE's error is mostly that of NH₃ and two alkanes, which it binds too weakly or not at all. In rev-vdW-DF2, 7 differences between them of over 0.2 eV (0.61 on average) were 25% off, and 100% had the right sign. So rev-vdW-DF2 missed our pass mark (0.2 eV and 25%, with differences under 50% off and 85% right in sign). Trends between faces are barely tested. No measured case had a halogen, a precursor or a large ligand, or was on Mo or a compound. In all 26 whole reactions that were checked against tabulated enthalpies (of metal halides, carbonyls and RuO₄), all four methods put the way from the gaseous precursor to the film too far uphill, by a mean 1.6 to 1.9 eV a molecule (47% to 57% of the mean size). Their spread doesn't show this error, and how it's shared among the steps is unknown."], "members": [{"member": "Al₃Sc(111)", "rev-vdW-DF2": 0.58, "r²SCAN+rVV10": 0.45, "optB88-vdW": 0.66, "RPBE": 0.39}, {"member": "Al₃Ta(110)", "rev-vdW-DF2": 0.79, "r²SCAN+rVV10": 0.96, "optB88-vdW": 0.79, "RPBE": 0.71}, {"member": "Al₃Ti(110)", "rev-vdW-DF2": 0.9, "r²SCAN+rVV10": 1.02, "optB88-vdW": 0.93, "RPBE": 0.83}, {"member": "D0₂₃-ZrAl₃(110)", "rev-vdW-DF2": 0.62, "r²SCAN+rVV10": 0.65, "optB88-vdW": 0.64, "RPBE": 0.52}, {"member": "γ-TiAl(110)", "rev-vdW-DF2": 0.81, "r²SCAN+rVV10": 0.92, "optB88-vdW": 0.82, "RPBE": 0.73}], "agreement": {"margin": 0.05, "all methods but RPBE": {"on_each_member's_sign": {"agree": 5, "disagree": 0}, "on_each_pair's_order": {"agree": 8, "disagree": 0, "too_close_to_tell": 2}}, "all methods": {"on_each_member's_sign": {"agree": 5, "disagree": 0}, "on_each_pair's_order": {"agree": 8, "disagree": 0, "too_close_to_tell": 2}}, "r²SCAN+rVV10 against rev-vdW-DF2": {"on_each_member's_sign": {"agree": 5, "disagree": 0}, "on_each_pair's_order": {"agree": 8, "disagree": 0, "too_close_to_tell": 2}, "mean_difference": 0.06, "mean_absolute_difference_as_percent_of_the_mean_size": 15.1, "mean_absolute_difference_in_changes_between_members_as_percent_of_their_mean_size": 83.1}, "optB88-vdW against rev-vdW-DF2": {"on_each_member's_sign": {"agree": 5, "disagree": 0}, "on_each_pair's_order": {"agree": 8, "disagree": 0, "too_close_to_tell": 2}, "mean_difference": 0.028, "mean_absolute_difference_as_percent_of_the_mean_size": 3.8, "mean_absolute_difference_in_changes_between_members_as_percent_of_their_mean_size": 21.7}, "RPBE against rev-vdW-DF2": {"on_each_member's_sign": {"agree": 5, "disagree": 0}, "on_each_pair's_order": {"agree": 8, "disagree": 0, "too_close_to_tell": 2}, "mean_difference": -0.104, "mean_absolute_difference_as_percent_of_the_mean_size": 14.1, "mean_absolute_difference_in_changes_between_members_as_percent_of_their_mean_size": 31.3}}}, {"quantity": "the barrier, as the rise from the reactants to the highest of them, the top and the products, in eV", "methods_and_checks": ["Plane-wave PAW DFT. rev-vdW-DF2 made the structures and vibrations, from starts that learned potentials proposed, and r²SCAN+rVV10, optB88-vdW and RPBE are single points on those structures. optB88-vdW is close kin to rev-vdW-DF2, so their agreement shows little, and RPBE has no dispersion, so it binds large fragments too weakly. A star marks what is adsorbed. Each fragment is alone in its cell on a clean face, where a film that grows is crowded and rough. Energies are electronic, with no zero-point energy unless they say so. Against 15 barriers of small molecules on Ru, Rh, Ir and NiAl, derived from measurements (three are those of functionals that match molecular beams, one of them RPBE), the mean absolute error was 0.41 eV (46% of the mean size) in rev-vdW-DF2, 0.50 (55%) in r²SCAN+rVV10, 0.35 (39%) in optB88-vdW and 0.16 (18%) in RPBE. On average rev-vdW-DF2 put the 7 from the gas 0.56 eV (77%) too low, the 5 splittings on the surface 0.29 eV (31%) too low and the 3 recombinations 0.28 eV (22%) too high. In rev-vdW-DF2, 29 differences between them of over 0.2 eV (0.87 on average) were 58% off, and 86% had the right sign. So rev-vdW-DF2 missed our pass mark (0.2 eV and 25%, with differences under 50% off and 85% right in sign). RPBE met it. Trends between faces are barely tested. No measured case had a halogen, a precursor or a large ligand, or was on Mo or a silicide. In all 26 whole reactions that were checked against tabulated enthalpies (of metal halides, carbonyls and RuO₄), all four methods put the way from the gaseous precursor to the film too far uphill, by a mean 1.6 to 1.9 eV a molecule (47% to 57% of the mean size). Their spread doesn't show this error, and how it's shared among the steps is unknown."], "members": [{"member": "Al₃Sc(111)", "rev-vdW-DF2": 1.31, "r²SCAN+rVV10": 1.32, "optB88-vdW": 1.35, "RPBE": 1.24}, {"member": "Al₃Ta(110)", "note": "On a rigid slab the saddle has no imaginary mode, so its lowest one is left out of the rates.", "rev-vdW-DF2": 1.03, "r²SCAN+rVV10": 1.1, "optB88-vdW": 1.04, "RPBE": 0.85}, {"member": "Al₃Ti(110)", "rev-vdW-DF2": 0.9, "r²SCAN+rVV10": 1.02, "optB88-vdW": 0.93, "RPBE": 0.83}, {"member": "D0₂₃-ZrAl₃(110)", "r²SCAN+rVV10": 0.79, "optB88-vdW": 0.78, "RPBE": 0.74}, {"member": "γ-TiAl(110)", "rev-vdW-DF2": 0.84, "r²SCAN+rVV10": 0.92, "optB88-vdW": 0.85, "RPBE": 0.74}]}]}